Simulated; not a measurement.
{"formula": "Si3N4", "space_group": "P31c", "property": "a dopant's or impurity's charge states, levels and formation energy", "of": {"defect": "interstitial Ti"}, "series": ["Guests between the atoms in Si3N4 (P31c)", "Ti between the atoms in different crystals"], "results": {"r²SCAN": {"method": {"name": "r²SCAN supercell at one k-point, searched from several starting structures in PBEsol, with more supplied afterwards, corrected for its size, and set against HSE06's band edges, with the energies of the states that are stable or nearly so from a larger supercell of 168 atoms", "program": "VASP 6.6.1 for the supercells and the alignment of the band edges, and our DFT code for the host's permittivities, gap in HSE06 and competing phases, with our own scripts for the search, the relaxations and the size correction", "known_error": "As it's run here, against 10 measured levels of interstitials (all in Si or Ge), this method was 0.08 eV off on average, or 7% of the gap (18% at worst), where guessing mid-gap is 27% off. Any that it didn't find in the gap (2) count as at its edge. That passed our mark. The tests of the method as it's run here weren't blind: the calculation, and our rules for which values count, were refined after results on those cases had been seen, though nothing was fitted to them. Formation energies were checked only for 8 interstitial 3d metals in Si, and were 0.43 eV (16%) from measured ones on average, and mostly too low.", "formation_energies": "They are VASP's, all lowered by 0.09 eV, which is our DFT code's difference from it on single points at a charge of +2, each with its own elements. That is because VASP's PAW files here are lighter. At a charge of −3 the shifted energy still lies about 0.10 eV above our DFT code's."}, "values": {"host_band_gap_in_HSE06_eV": 6.13, "stable_charges": [3, 2, 1, 0, -2, -3, -4], "further_charges_may_be_stable": true, "transition_levels": [{"charges": "+3/+2", "above_valence_band_eV": 0.64, "below_conduction_band_eV": 5.49}, {"charges": "+2/+1", "above_valence_band_eV": 3.67, "below_conduction_band_eV": 2.46}, {"charges": "+1/0", "above_valence_band_eV": 4.58, "below_conduction_band_eV": 1.55}, {"charges": "0/-2", "above_valence_band_eV": 4.79, "below_conduction_band_eV": 1.34}, {"charges": "-2/-3", "above_valence_band_eV": 5.12, "below_conduction_band_eV": 1.02}, {"charges": "-3/-4", "above_valence_band_eV": 5.93, "below_conduction_band_eV": 0.2}], "formation_energy_with_fermi_level_at_valence_band_top_eV": {"+4": -2.49, "+3": -3.02, "+2": -2.38, "+1": 1.29, "0": 5.87, "-1": 10.71, "-2": 15.45, "-3": 20.57, "-4": 26.5, "-5": 32.66}, "formation_energy_with_fermi_level_in_mid_gap_eV": 3.75, "growth_for_these_energies": {"favours_the_defect": "most", "chemical_potentials_from_elements_at_0_K_eV": {"Ti": -1.67}, "in_equilibrium_with": ["elemental Si", "solid TiN from the Materials Project"]}, "unpaired_electrons": {"+3": 1, "+2": 2, "+1": 3, "0": 0, "-2": 0, "-3": 1, "-4": 0}, "capture_of_a_carrier": {"charge_before": 1, "captures": "hole", "zero_phonon_line_eV": 3.67, "relaxation_energy_eV": 0.63, "mean_phonon_energy_meV": 85, "huang_rhys_factor": 7.4, "classical_barrier_to_nonradiative_capture_eV": 3.7, "emission_peak_if_radiative_eV": 3.05, "emission_width_at_300_K_eV": 0.56}}, "bader_charges": {"method": "Bader's partition of r²SCAN's density in our DFT code, on VASP's structures and spins, in units of e. They are usually much smaller than formal charges.", "by_the_cell's_charge": {"+3": {"guest": 1.88, "nearest_neighbours": [{"element": "N", "count": 7, "mean_charge": -2.34, "in_the_perfect_crystal": -2.41}]}, "+2": {"guest": 1.5, "nearest_neighbours": [{"element": "Si", "count": 3, "mean_charge": 3.2, "in_the_perfect_crystal": 3.21}, {"element": "N", "count": 7, "mean_charge": -2.39, "in_the_perfect_crystal": -2.41}]}, "+1": {"guest": 1.12, "nearest_neighbours": [{"element": "Si", "count": 3, "mean_charge": 3.19, "in_the_perfect_crystal": 3.21}, {"element": "N", "count": 7, "mean_charge": -2.43, "in_the_perfect_crystal": -2.41}]}, "0": {"guest": 0.86, "nearest_neighbours": [{"element": "Si", "count": 9, "mean_charge": 3.18, "in_the_perfect_crystal": 3.21}, {"element": "N", "count": 8, "mean_charge": -2.45, "in_the_perfect_crystal": -2.41}]}, "−2": {"guest": 1.92, "nearest_neighbours": [{"element": "N", "count": 4, "mean_charge": -2.22, "in_the_perfect_crystal": -2.41}]}, "−3": {"guest": 1.72, "nearest_neighbours": [{"element": "N", "count": 4, "mean_charge": -2.29, "in_the_perfect_crystal": -2.41}]}, "−4": {"guest": 1.64, "nearest_neighbours": [{"element": "Si", "count": 1, "mean_charge": -0.63, "in_the_perfect_crystal": 3.21}, {"element": "N", "count": 4, "mean_charge": -2.31, "in_the_perfect_crystal": -2.41}]}}}, "second_code": {"method": "Our DFT code repeated the stable states in r²SCAN as single points on VASP's structures and spins, with its own PAW files and its own energies of the elements. It then searched each for a lower electronic state, with the spin free and the atoms held. The structures, the band edges, any change in a larger supercell and any hydrogen-like estimate are taken from the first calculation, so those aren't checked.", "levels_above_valence_band": {"(+3/+2)": {"VASP_eV": 0.64, "dft_eV": 0.7, "difference_as_percent_of_the_gap": 0.8}, "(+2/+1)": {"VASP_eV": 3.67, "dft_eV": 3.69, "difference_as_percent_of_the_gap": 0.4}, "(+1/0)": {"VASP_eV": 4.58, "dft_eV": 4.62, "difference_as_percent_of_the_gap": 0.7}, "(0/−2)": {"VASP_eV": 4.79, "dft_eV": 4.72, "difference_as_percent_of_the_gap": -1.1}, "(−2/−3)": {"VASP_eV": 5.12, "dft_eV": 5.08, "difference_as_percent_of_the_gap": -0.6}, "(−3/−4)": {"VASP_eV": 5.93, "dft_eV": 5.94, "difference_as_percent_of_the_gap": 0.1}}, "formation_energy_from_the_elements_in_mid_gap": {"VASP_eV": 2.17, "dft_eV": 2.08, "difference_as_percent": -4.0}, "search_by_charge": {"+3": "It found no state more than 0.05 eV lower.", "+2": "It found no state more than 0.05 eV lower.", "+1": "It found no state more than 0.05 eV lower.", "0": "It found no state more than 0.05 eV lower.", "−2": "It found no state more than 0.05 eV lower.", "−3": "It found no state more than 0.05 eV lower.", "−4": "It found no state more than 0.05 eV lower."}}, "g0w0": {"method": "Our DFT code ran G₀W₀ from r²SCAN, without spin–orbit coupling, on the host's own cell, with a k-mesh of 3×2×2, and on the defect's closed shells, with the supercell's 84 sites and one k-point. A closed shell's quasiparticle gives the level with the atoms held, and our own code corrects that for the cell's size, taking its charge as a point. VASP's energy of the relaxation that follows is added where an electron leaves, and subtracted where one arrives. A level that takes several electrons at once is the mean of its steps. These levels weren't converged in the cell's size or checked against measurements, and a d or f level can depend strongly on the functional from which G₀W₀ starts.", "host's_gap_eV": 6.94, "levels": {"(0/−2)": {"r²SCAN's_level_as_percent_of_HSE06's_gap": 78, "G₀W₀'s_level_above_its_valence_band_eV": 5.19, "as_percent_of_its_gap": 75, "steps": [{"from_charge": 0, "to_charge": -1, "G₀W₀'s_level_with_the_atoms_held_eV": 6.93, "r²SCAN's_relaxation_energy_eV": 1.61, "change_in_a_larger_supercell_eV": 0.01, "doubt": "The guest has a host atom's site at a charge of −1 but not at 0, so this relaxation energy includes that rearrangement."}, {"from_charge": -2, "to_charge": -1, "G₀W₀'s_level_with_the_atoms_held_eV": 3.52, "r²SCAN's_relaxation_energy_eV": 1.36, "change_in_a_larger_supercell_eV": 0.17}]}, "(−2/−3)": {"r²SCAN's_level_as_percent_of_HSE06's_gap": 83, "G₀W₀'s_level_above_its_valence_band_eV": 5.41, "as_percent_of_its_gap": 78, "steps": [{"from_charge": -2, "to_charge": -3, "G₀W₀'s_level_with_the_atoms_held_eV": 5.98, "r²SCAN's_relaxation_energy_eV": 0.65, "change_in_a_larger_supercell_eV": 0.09}]}, "(−3/−4)": {"r²SCAN's_level_as_percent_of_HSE06's_gap": 97, "G₀W₀'s_level_above_its_valence_band_eV": 6.33, "as_percent_of_its_gap": 91, "steps": [{"from_charge": -4, "to_charge": -3, "G₀W₀'s_level_with_the_atoms_held_eV": 4.91, "r²SCAN's_relaxation_energy_eV": 1.51, "change_in_a_larger_supercell_eV": -0.09}]}}}}, "HSE06": {"method": {"name": "HSE06 supercell at one k-point, with the atoms relaxed from where r²SCAN left them after a search in PBEsol, and from the structures that were supplied afterwards, and corrected for its size, with r²SCAN's changes of energy in a larger supercell of 168 atoms", "program": "Our DFT code, after the semilocal runs in VASP 6.6.1, with our own scripts for the search, the relaxations and the size correction", "known_error": "As it's run here, against 9 measured levels of interstitials (all in Si or Ge), this method was 0.13 eV off on average, or 12% of the gap (28% at worst), where guessing mid-gap is 26% off. Any that it didn't find in the gap (2) count as at its edge. That missed our pass mark, since it lacked over a fifth of the levels. It gave no value for 1 more. The tests of the method as it's run here weren't blind: the calculation, and our rules for which values count, were refined after results on those cases had been seen, though nothing was fitted to them."}, "values": {"host_band_gap_eV": 6.13, "stable_charges": [3, 2, 1, 0, -1, -2, -3, -5], "further_charges_may_be_stable": true, "transition_levels": [{"charges": "+3/+2", "above_valence_band_eV": 0.48, "below_conduction_band_eV": 5.65}, {"charges": "+2/+1", "above_valence_band_eV": 3.7, "below_conduction_band_eV": 2.43}, {"charges": "+1/0", "above_valence_band_eV": 4.58, "below_conduction_band_eV": 1.55}, {"charges": "0/-1", "above_valence_band_eV": 4.7, "below_conduction_band_eV": 1.43}, {"charges": "-1/-2", "above_valence_band_eV": 4.78, "below_conduction_band_eV": 1.36}, {"charges": "-2/-3", "above_valence_band_eV": 4.82, "below_conduction_band_eV": 1.31}, {"charges": "-3/-5", "above_valence_band_eV": 5.99, "below_conduction_band_eV": 0.15}], "capture_of_a_carrier": {"charge_before": 1, "captures": "hole", "zero_phonon_line_eV": 3.7, "relaxation_energy_eV": 0.62, "mean_phonon_energy_meV": 87, "huang_rhys_factor": 7.2, "classical_barrier_to_nonradiative_capture_eV": 3.82, "emission_peak_if_radiative_eV": 3.08, "emission_width_at_300_K_eV": 0.57}}}, "DD-RSH-CAM": {"method": {"name": "DD-RSH-CAM supercell at one k-point, with the atoms relaxed from where r²SCAN left them after a search in PBEsol, and from the structures that were supplied afterwards, and corrected for its size, with r²SCAN's changes of energy in a larger supercell of 168 atoms", "program": "Our DFT code, after the semilocal runs in VASP 6.6.1, with our own scripts for the search, the relaxations and the size correction", "known_error": "As it's run here, against 9 measured levels of interstitials (all in Si or Ge), this method was 0.23 eV off on average, or 20% of the gap (54% at worst), and mostly too high, where guessing mid-gap is 26% off. Any that it didn't find in the gap (2) count as at its edge. That missed our pass mark, since it lacked over a fifth of the levels. It gave no value for 1 more. The tests of the method as it's run here weren't blind: the calculation, and our rules for which values count, were refined after results on those cases had been seen, though nothing was fitted to them."}, "values": {"host_band_gap_eV": 7.26, "stable_charges": [3, 2, 1, -1, -3, -5], "further_charges_may_be_stable": true, "transition_levels": [{"charges": "+3/+2", "above_valence_band_eV": 0.92, "below_conduction_band_eV": 6.34}, {"charges": "+2/+1", "above_valence_band_eV": 4.61, "below_conduction_band_eV": 2.65}, {"charges": "+1/-1", "above_valence_band_eV": 5.37, "below_conduction_band_eV": 1.89}, {"charges": "-1/-3", "above_valence_band_eV": 5.47, "below_conduction_band_eV": 1.79}, {"charges": "-3/-5", "above_valence_band_eV": 6.74, "below_conduction_band_eV": 0.52}], "capture_of_a_carrier": {"charge_before": 1, "captures": "hole", "zero_phonon_line_eV": 4.61, "relaxation_energy_eV": 0.64, "mean_phonon_energy_meV": 89, "huang_rhys_factor": 7.2, "classical_barrier_to_nonradiative_capture_eV": 6.17, "emission_peak_if_radiative_eV": 3.97, "emission_width_at_300_K_eV": 0.58}}}}, "agreement": "The functionals r²SCAN, HSE06 and DD-RSH-CAM agree that this defect can turn positive (a donor level) or negative (an acceptor level), but not on its charges: in r²SCAN it is stable at a charge of +3, +2, +1, 0, −2, −3 and −4; in HSE06 at +3, +2, +1, 0, −1, −2, −3 and −5; in DD-RSH-CAM at +3, +2, +1, −1, −3 and −5. A level counts here however deep it is, and needn't dope the crystal. Further charges may be stable in each. Of the levels that can be compared, (+3/+2) differs most: r²SCAN, HSE06 and DD-RSH-CAM put it 10%, 8% and 13% of the way up their gaps, and differ by 5% of the gap. These results aren't independent: they share the structures that were supplied, the hybrids otherwise start from r²SCAN's structures and spins, or from each other's, and try no other charge, and r²SCAN takes HSE06's band edges.", "formation_energy_from_the_elements_in_mid_gap": {"about": "The guest comes from its element at 0 K, and any atom that it replaces returns to its own, so no compound limits their chemical potentials. The Fermi level is in the middle of HSE06's gap, and each method has its own lowest charge there. The elements have r²SCAN's structures and magnetic orders in each method, but for weak moments and moves worth under 0.05 eV, and any change that r²SCAN found in a larger supercell is added in each. Unless it's noted otherwise, the r²SCAN and rev-vdW-DF2 values are VASP's, shifted by our DFT code's difference from it on single points in r²SCAN. The HSE06 value comes from the same code and supercells as its levels, with no dispersion forces. The rev-vdW-DF2 value comes from single points in VASP on r²SCAN's structures and spins, at each charge within 0.5 eV of the lowest in r²SCAN. HSE06's and rev-vdW-DF2's formation energies haven't been checked against measurements. HSE06's value rests on elemental Ti, and a hybrid is poorly suited to a metal with partly filled d bands.", "r²SCAN": {"program": "VASP, shifted towards our DFT code", "charge": 2, "energy_eV": 2.08}, "HSE06": {"program": "our DFT code", "charge": 2, "energy_eV": 1.78, "by_charge_with_fermi_level_at_valence_band_top_eV": {"+3": -4.83, "+2": -4.35, "+1": -0.65, "0": 3.93, "−1": 8.63, "−2": 13.41, "−3": 18.23, "−5": 30.2}}, "rev-vdW-DF2": {"program": "VASP, shifted towards our DFT code", "charge": 2, "energy_eV": 2.5}, "agreement": {"on_the_sign": "they agree", "spread_eV": 0.72, "spread_as_percent_of_the_mean_size": 34}}, "explaining_quantities": {"about": "These are for the first supercell, and the charges that came out stable, except those whose energy is only an estimate. Each functional relaxes from the last one's structure, and stops once it's predicted to gain under 8 meV more (16 in r²SCAN, after its first step), so distances may be a few hundredths of an Å off its own minimum, or still the last one's. One k-point can split bonds that should be equal, by as much as 6% for a soft centre in a narrow gap, and so a splitting of that size doesn't show a real distortion. A guest's move off its site may be false too. Orbitals are Kohn–Sham ones at the supercell's one k-point, which misses the band edges, and count from that functional's own valence-band top with no correction for the cell's charge, so they aren't transition levels. The nearest atoms needn't all be bonded.", "host_band_edges_on_r²SCAN's_structure_with_the_mean_potentials_aligned": {"r²SCAN": {"valence_band_top_eV": 0.0, "conduction_band_bottom_eV": 5.33}, "HSE06": {"valence_band_top_eV": -0.71, "conduction_band_bottom_eV": 5.42}}, "host_static_permittivity_in_r²SCAN_principal_values": [7.6, 7.8, 7.8], "r²SCAN": {"moments_and_shares": "within VASP's atomic spheres", "by_charge": {"+3": {"nearest_atoms_Å": {"N": [2.22, 2.39, 2.4, 2.4, 2.52, 2.53, 2.55]}, "largest_move_of_a_host_atom_Å": 0.2, "the_cell's_moment_μB": 1, "moment_on_the_guest_μB": 0.95, "highest_filled_orbital": {"eV": 0.18, "percent_on_the_guest": 89}, "lowest_empty_orbital": {"eV": 0.79, "percent_on_the_guest": 91}}, "+2": {"nearest_atoms_Å": {"N": [2.39, 2.38, 2.39, 2.45, 2.6, 2.6, 2.61, 2.94], "Si": [2.88, 2.88, 2.88]}, "largest_move_of_a_host_atom_Å": 0.16, "the_cell's_moment_μB": 2, "moment_on_the_guest_μB": 1.66, "highest_filled_orbital": {"eV": 1.31, "percent_on_the_guest": 93}, "lowest_empty_orbital": {"eV": 3.46, "percent_on_the_guest": 90}}, "+1": {"nearest_atoms_Å": {"N": [2.42, 2.42, 2.42, 2.53, 2.64, 2.64, 2.65], "Si": [2.83, 2.83, 2.83, 3.0, 3.01]}, "largest_move_of_a_host_atom_Å": 0.08, "the_cell's_moment_μB": 3, "moment_on_the_guest_μB": 2.15, "highest_filled_orbital": {"eV": 3.75, "percent_on_the_guest": 90}, "lowest_empty_orbital": {"eV": 5.07, "percent_on_the_guest": 63}}, "0": {"nearest_atoms_Å": {"N": [2.39, 2.39, 2.39, 2.51, 2.7, 2.71, 2.72, 2.87], "Si": [2.84, 2.84, 2.85, 2.87]}, "largest_move_of_a_host_atom_Å": 0.15, "the_cell's_moment_μB": 0, "highest_filled_orbital": {"eV": 3.49, "percent_on_the_guest": 82}, "lowest_empty_orbital": {"eV": 5.39, "percent_on_the_guest": 44}}, "-2": {"nearest_atoms_Å": {"N": [1.89, 1.92, 2.01, 2.04]}, "largest_move_of_a_host_atom_Å": 2.84, "the_cell's_moment_μB": 0, "highest_filled_orbital": {"eV": 2.28, "percent_on_the_guest": 34}, "lowest_empty_orbital": {"eV": 3.49, "percent_on_the_guest": 84}}, "-3": {"nearest_atoms_Å": {"N": [1.94, 2.0, 2.01, 2.09]}, "largest_move_of_a_host_atom_Å": 2.83, "the_cell's_moment_μB": 1, "moment_on_the_guest_μB": 0.7, "highest_filled_orbital": {"eV": 3.18, "percent_on_the_guest": 82}, "lowest_empty_orbital": {"eV": 4.3, "percent_on_the_guest": 84}}, "-4": {"nearest_atoms_Å": {"N": [2.06, 2.08, 2.09, 2.18], "Si": [2.25]}, "largest_move_of_a_host_atom_Å": 2.48, "the_cell's_moment_μB": 0, "highest_filled_orbital": {"eV": 2.72, "percent_on_the_guest": 41}, "lowest_empty_orbital": {"eV": 3.89, "percent_on_the_guest": 75}}}}, "HSE06": {"moments_and_shares": "Hirshfeld's and Voronoi's, in our DFT code", "by_charge": {"+3": {"nearest_atoms_Å": {"N": [2.21, 2.36, 2.38, 2.39, 2.5, 2.52, 2.55]}, "largest_move_of_a_host_atom_Å": 0.22, "the_cell's_moment_μB": 1, "moment_on_the_guest_μB": 0.92, "highest_filled_orbital": {"eV": -0.22, "percent_on_the_guest": 0}, "lowest_empty_orbital": {"eV": 2.25, "percent_on_the_guest": 80}}, "+2": {"nearest_atoms_Å": {"N": [2.37, 2.37, 2.38, 2.44, 2.6, 2.6, 2.6, 2.93], "Si": [2.88, 2.88, 2.88]}, "largest_move_of_a_host_atom_Å": 0.18, "the_cell's_moment_μB": 2, "moment_on_the_guest_μB": 1.67, "highest_filled_orbital": {"eV": 1.03, "percent_on_the_guest": 80}, "lowest_empty_orbital": {"eV": 4.95, "percent_on_the_guest": 68}}, "+1": {"nearest_atoms_Å": {"N": [2.4, 2.41, 2.41, 2.55, 2.64, 2.65, 2.66], "Si": [2.84, 2.84, 2.85, 2.99, 2.99]}, "largest_move_of_a_host_atom_Å": 0.08, "the_cell's_moment_μB": 3, "moment_on_the_guest_μB": 2.18, "highest_filled_orbital": {"eV": 3.78, "percent_on_the_guest": 73}, "lowest_empty_orbital": {"eV": 6.04, "percent_on_the_guest": 21}}, "0": {"nearest_atoms_Å": {"N": [2.38, 2.38, 2.38, 2.49, 2.71, 2.71, 2.71], "Si": [2.84, 2.84, 2.85, 2.87, 2.87]}, "largest_move_of_a_host_atom_Å": 0.15, "the_cell's_moment_μB": 0, "highest_filled_orbital": {"eV": 3.77, "percent_on_the_guest": 58}, "lowest_empty_orbital": {"eV": 6.26, "percent_on_the_guest": 4}}, "-1": {"nearest_atoms_Å": {"N": [1.93, 1.98, 1.99, 2.13]}, "largest_move_of_a_host_atom_Å": 2.53, "the_cell's_moment_μB": 1, "moment_on_the_guest_μB": 0.76, "highest_filled_orbital": {"eV": 2.87, "percent_on_the_guest": 60}, "lowest_empty_orbital": {"eV": 5.31, "percent_on_the_guest": 50}}, "-2": {"nearest_atoms_Å": {"N": [1.87, 1.9, 2.0, 2.02]}, "largest_move_of_a_host_atom_Å": 2.85, "the_cell's_moment_μB": 0, "highest_filled_orbital": {"eV": 2.53, "percent_on_the_guest": 20}, "lowest_empty_orbital": {"eV": 4.66, "percent_on_the_guest": 58}}, "-3": {"nearest_atoms_Å": {"N": [1.93, 2.0, 2.0, 2.07]}, "largest_move_of_a_host_atom_Å": 2.83, "the_cell's_moment_μB": 1, "moment_on_the_guest_μB": 0.75, "highest_filled_orbital": {"eV": 2.94, "percent_on_the_guest": 63}, "lowest_empty_orbital": {"eV": 5.56, "percent_on_the_guest": 56}}, "-5": {"nearest_atoms_Å": {"N": [2.05, 2.1, 2.16, 2.17], "Si": [2.35]}, "largest_move_of_a_host_atom_Å": 2.51, "the_cell's_moment_μB": 1, "moment_on_the_guest_μB": 0.86, "highest_filled_orbital": {"eV": 3.5, "percent_on_the_guest": 29}, "lowest_empty_orbital": {"eV": 5.4, "percent_on_the_guest": 20}}}}, "DD-RSH-CAM": {"moments_and_shares": "Hirshfeld's and Voronoi's, in our DFT code", "by_charge": {"+3": {"nearest_atoms_Å": {"N": [2.21, 2.36, 2.37, 2.38, 2.52, 2.53, 2.55]}, "largest_move_of_a_host_atom_Å": 0.23, "the_cell's_moment_μB": 1, "moment_on_the_guest_μB": 0.93, "highest_filled_orbital": {"eV": -0.23, "percent_on_the_guest": 0}, "lowest_empty_orbital": {"eV": 3.64, "percent_on_the_guest": 78}}, "+2": {"nearest_atoms_Å": {"N": [2.38, 2.38, 2.38, 2.44, 2.61, 2.61, 2.61, 2.93], "Si": [2.88, 2.88, 2.89]}, "largest_move_of_a_host_atom_Å": 0.18, "the_cell's_moment_μB": 2, "moment_on_the_guest_μB": 1.7, "highest_filled_orbital": {"eV": 0.53, "percent_on_the_guest": 80}, "lowest_empty_orbital": {"eV": 6.62, "percent_on_the_guest": 54}}, "+1": {"nearest_atoms_Å": {"N": [2.4, 2.41, 2.41, 2.57, 2.65, 2.66, 2.67], "Si": [2.84, 2.85, 2.85, 2.99, 2.99]}, "largest_move_of_a_host_atom_Å": 0.08, "the_cell's_moment_μB": 3, "moment_on_the_guest_μB": 2.23, "highest_filled_orbital": {"eV": 3.69, "percent_on_the_guest": 76}, "lowest_empty_orbital": {"eV": 7.28, "percent_on_the_guest": 10}}, "-1": {"nearest_atoms_Å": {"N": [1.95, 1.98, 1.99, 2.13]}, "largest_move_of_a_host_atom_Å": 2.55, "the_cell's_moment_μB": 1, "moment_on_the_guest_μB": 0.83, "highest_filled_orbital": {"eV": 2.85, "percent_on_the_guest": 11}, "lowest_empty_orbital": {"eV": 6.61, "percent_on_the_guest": 39}}, "-3": {"nearest_atoms_Å": {"N": [1.94, 2.0, 2.01, 2.06]}, "largest_move_of_a_host_atom_Å": 2.84, "the_cell's_moment_μB": 1, "moment_on_the_guest_μB": 0.81, "highest_filled_orbital": {"eV": 3.08, "percent_on_the_guest": 13}, "lowest_empty_orbital": {"eV": 6.96, "percent_on_the_guest": 46}}, "-5": {"nearest_atoms_Å": {"N": [2.04, 2.09, 2.17, 2.21], "Si": [2.37]}, "largest_move_of_a_host_atom_Å": 2.52, "the_cell's_moment_μB": 1, "moment_on_the_guest_μB": 0.96, "highest_filled_orbital": {"eV": 3.65, "percent_on_the_guest": 17}, "lowest_empty_orbital": {"eV": 6.55, "percent_on_the_guest": 19}}}}}, "structure": {"host": {"relaxed_in": "r²SCAN", "relaxed_by": "our DFT code", "cell": {"a": 7.753, "c": 5.62}, "sites": [["Si", "6c", 0.082, 0.5124, 0], ["Si", "6c", 0.0863, 0.8328, 0.2922], ["N", "2a", 0, 0, 0.2929], ["N", "2b", "1/3", "2/3", 0.9444], ["N", "6c", 0.0034, 0.6852, 0.0387], ["N", "6c", 0.0456, 0.3902, 0.2727]], "starting_structure": "a calculated one from the Materials Project"}, "defect_in_r²SCAN": {"supercell_vectors_Å": [[3.876, -6.714, 5.62], [-7.753, 0.0, 5.62], [-3.876, -6.714, -5.62]], "the_16_nearest_atoms_from_the_guest_by_charge_Å": {"+3": [["N", -0.01, 0.02, 2.22], ["N", 2.01, -0.05, -1.3], ["N", -1.09, -1.69, -1.3], ["N", -0.96, 1.78, -1.29], ["N", 1.17, -2.22, 0.17], ["N", 1.32, 2.16, 0.16], ["N", -2.54, 0.11, 0.17], ["Si", 2.59, -1.21, -0.08], ["Si", -2.38, -1.63, -0.08], ["Si", -0.28, 2.88, -0.06], ["Si", 0.33, -2.77, -1.27], ["N", 2.69, -0.35, 1.44], ["N", -1.7, -2.14, 1.44], ["Si", 2.23, 1.72, -1.28], ["Si", -2.61, 1.11, -1.28], ["N", -1.06, 2.58, 1.46]], "+2": [["N", -1.12, -1.79, -1.12], ["N", 2.11, -0.07, -1.12], ["N", -0.99, 1.86, -1.12], ["N", 0.0, 0.0, 2.45], ["N", 1.21, -2.28, 0.35], ["N", 1.37, 2.19, 0.35], ["N", -2.58, 0.09, 0.35], ["Si", 2.6, -1.22, 0.13], ["Si", -2.36, -1.64, 0.13], ["Si", -0.25, 2.87, 0.13], ["N", 0.0, 0.0, -2.94], ["Si", 0.34, -2.8, -1.07], ["Si", 2.26, 1.7, -1.07], ["Si", -2.6, 1.11, -1.07], ["Si", 1.59, -0.67, -2.71], ["Si", -1.38, -1.04, -2.71]], "+1": [["N", 2.12, -0.08, -1.17], ["N", -1.0, 1.88, -1.16], ["N", -1.13, -1.8, -1.17], ["N", 0.0, 0.0, 2.53], ["N", 1.22, -2.32, 0.33], ["N", 1.4, 2.21, 0.33], ["N", -2.63, 0.1, 0.33], ["Si", 2.56, -1.2, 0.11], ["Si", -0.24, 2.82, 0.11], ["Si", -2.33, -1.61, 0.11], ["Si", 0.33, -2.78, -1.08], ["Si", 2.25, 1.68, -1.08], ["Si", -2.58, 1.11, -1.08], ["N", 0.0, 0.0, -3.1], ["N", 2.74, -0.39, 1.65], ["N", -1.71, -2.17, 1.65]], "0": [["N", -1.2, -1.9, -0.8], ["N", -1.04, 2.0, -0.8], ["N", 2.25, -0.09, -0.8], ["N", 0.0, 0.0, -2.51], ["N", -2.61, 0.09, 0.7], ["N", 1.23, -2.31, 0.7], ["N", 1.4, 2.22, 0.7], ["Si", -2.52, 1.08, -0.72], ["Si", 0.33, -2.73, -0.73], ["Si", 2.21, 1.66, -0.73], ["N", 0.01, 0.0, 2.87], ["Si", -2.32, -1.62, 0.49], ["Si", -1.39, -1.02, -2.31], ["Si", -0.23, 2.83, 0.49], ["Si", 2.57, -1.2, 0.49], ["Si", 1.59, -0.7, -2.31]], "-2": [["N", 1.0, -0.49, -1.52], ["N", 0.43, -0.69, 1.73], ["N", -0.86, 1.81, 0.14], ["N", -1.9, -0.64, -0.35], ["Si", 2.05, 1.56, 0.52], ["N", -0.37, -2.81, 0.19], ["Si", 0.43, -2.39, 1.67], ["Si", 0.65, 0.53, 2.87], ["Si", 0.72, 0.52, -2.87], ["Si", -0.61, 2.73, -1.23], ["Si", -2.03, -2.29, -0.01], ["Si", 2.46, -1.34, -1.28], ["Si", -1.58, 2.17, 1.61], ["N", -0.6, 1.64, -2.61], ["Si", -3.18, 0.41, -0.02], ["N", -0.59, 1.74, 2.99]], "-3": [["N", 0.98, -0.69, -1.53], ["N", 0.42, -0.81, 1.78], ["N", -0.93, 1.76, 0.21], ["N", -1.92, -0.76, -0.31], ["Si", 2.01, 1.48, 0.55], ["Si", 0.71, 0.41, -2.78], ["Si", -0.61, 2.63, -1.17], ["Si", 0.63, 0.43, 2.88], ["N", -0.4, -2.97, 0.25], ["Si", 0.41, -2.47, 1.72], ["N", -0.61, 1.54, -2.55], ["Si", 2.44, -1.45, -1.23], ["Si", -1.61, 2.08, 1.69], ["Si", -2.03, -2.4, 0.04], ["Si", -3.17, 0.3, 0.04], ["N", -0.6, 1.65, 3.05]], "-4": [["N", 0.16, -0.52, 1.99], ["N", -2.0, -0.54, -0.21], ["N", -0.85, 1.87, 0.41], ["N", 0.74, -0.82, -1.87], ["Si", 2.02, 0.96, 0.2], ["Si", 2.28, -1.02, -0.94], ["N", -0.44, -2.65, 0.42], ["Si", 0.68, 0.67, -2.7], ["Si", 0.36, -2.17, 1.91], ["Si", -0.58, 2.81, -0.93], ["Si", -2.11, -2.16, 0.19], ["N", -0.6, 1.84, -2.4], ["Si", 0.57, 0.65, 3.09], ["Si", -3.21, 0.53, 0.22], ["Si", -1.6, 2.26, 1.85], ["Si", 0.37, -3.35, -0.94]]}}}, "notes": {"on all the methods": ["Charges from +4 to −5 were calculated, in a supercell of 84 atoms whose images lie 9.6 Å apart. There, at one mean-value k-point, away from Γ, VASP relaxed 149 defect structures with PBEsol, and then, with r²SCAN, the best at each charge that the defect held. A relaxation stops, often at its first step in the second functional, once it is predicted to gain under 4 meV more in the first or 8 meV in the second (16 after its first step), and that gain is counted. One that runs out of steps may have up to 50 meV left. The size correction (after Kumagai and Oba) uses a static permittivity of 7.6 to 7.8 by axis. Of the structures in PBEsol, 88 began from random places, at charges of +3, +2, +1, 0, −1, −2, −3 and −4. Where PBEsol left other forms near the best there, the lowest few were relaxed in r²SCAN too. Last, eleven in PBEsol began from the best structure of a nearby charge. That stage found no clearly lower state that is counted. Since the first supercell's size can decide between close structures, two more of them, at charges of +3 and −3, were relaxed in r²SCAN in a larger one too. No clearly lower state came of that. After all that, seven more structures were supplied, since other runs of ours suggested a lower state or a further stable charge. At −4 there was one that we had relaxed from the same defect's structure in a like crystal. At −3 there was one that we had relaxed from the structure that was supplied at the next charge. At −1, −2, −3, −4 and −5 there were five that we had reached by relaxations, at this charge or others, from a starting structure with the guest in a host atom's place and that atom beside it. Each was relaxed in r²SCAN in the first supercell and, if it was sound there, in the larger one, which decides. That lowered r²SCAN's own state by 0.68 eV at −1, 1.31 eV at −2, 1.21 eV at −3 and 1.69 eV at −4. At −5 it gave the only state that the defect holds by itself in r²SCAN. This study's search in PBEsol hadn't reached −5. Each form that we had reached so was also tried in PBEsol at any nearby charge where it seemed promising, and only the best were supplied.", "But for what was supplied, only its likeliest places and some random ones were calculated, so a lower one may have been missed.", "A guest that takes a host atom's site, and leaves that atom between the others, can count as this defect too, but the search often misses such forms. The values aren't compared with those of the two as separate defects, which may cost less.", "Only the nearest neighbours are listed, so longer bonds may be left out.", "Every value leaves out spin–orbit coupling, which in r²SCAN hardly changes the host's gap.", "The host was relaxed with its symmetry kept. On a coarser k-mesh that both codes took, VASP's gap with the supercell's PAW files differs from our DFT code's in HSE06 by +0.006 eV (+0.1%), and in DD-RSH-CAM by +0.043 eV (+0.6%). The conduction-band bottom is set by our DFT code's gap, so depths below it from VASP's cells would change by as much against VASP's own.", "DD-RSH-CAM's share of exact exchange comes from the electronic permittivity in r²SCAN, and wasn't made self-consistent. Fitted to the screening in the random-phase approximation on r²SCAN's bands, its inverse range is 1.46 Å⁻¹.", "The search can still miss a lower structure. In 91 settled defects of a random sample, twelve further random starting structures at each charge that they held lowered the least energy at some Fermi level by over 0.1 eV in 11, in r²SCAN's first supercell. The median of those falls was 0.4 eV (17% of the gap), and the largest 1.9 eV. Counting unstable charges too, 27 of 424 states fell by over 0.1 eV. This record's values include no such further random structures.", "To scale any error here, 0.1 eV is 1.6% of this crystal's gap in HSE06. The tests and other runs of ours that the methods' notes cite mostly used earlier builds of the programs."], "on r²SCAN": ["Aligned by the mean electrostatic potential, HSE06's valence-band top lies 0.71 eV below r²SCAN's, and its conduction-band bottom 0.09 eV above r²SCAN's, whose gap is 5.33 eV with the supercell's settings. Unless it is said below, a deep level stays put while those edges move, so its depth changes by that edge's shift.", "With r²SCAN, VASP also relaxed the states that are stable or nearly so in a larger supercell, of 168 atoms whose images lie 13.4 Å apart, and corrected them likewise. That changed their energies by 0.00 eV at +3, +0.02 eV at +2, +0.01 eV at +1, +0.01 eV at 0, +0.02 eV at −1, +0.18 eV at −2, +0.27 eV at −3, +0.18 eV at −4 and +0.19 eV at −5. The results include those changes, while the structures and the relaxation that follows a capture are the first cell's. Any other charge takes the change of the nearest one that was repeated. Counting from the valence-band top, the first cell alone gave (+3/+2) at 0.63 eV; (+2/+1) at 3.68 eV; (+1/0) at 4.58 eV; (0/−2) at 4.70 eV; (−2/−3) at 5.03 eV; (−3/−4) at 6.02 eV.", "The level (0/−2) takes more than one electron at once, but there the charge −1 lies 0.05 eV higher, so near that a negative U isn't shown.", "At a charge of +3, with one unpaired electron and 91% of the atoms' spin on one Ti, it has 7 N at 2.22 to 2.55 Å. At a charge of +2, with two unpaired electrons and 94% of the atoms' spin on one Ti, it has 7 N at 2.38 to 2.61 Å and 3 Si at 2.88 Å. At a charge of +1, with three unpaired electrons and 91% of the atoms' spin on one Ti, it has 7 N at 2.42 to 2.65 Å and 3 Si at 2.83 Å. At a charge of 0, it has 8 N at 2.39 to 2.87 Å and 9 Si at 2.84 to 2.89 Å. At a charge of −2, it has 4 N at 1.89 to 2.04 Å, and one Si atom has moved 2.8 Å away from it.", "From its element at 0 K, whatever else that would form, it costs 1.67 eV less.", "At a charge of +1 the defect can capture a hole from the valence-band top, which frees 3.67 eV. The atoms then move, by 1.0 amu^½ Å in mass-weighted distance, and give 0.63 eV to phonons, so the emission peaks at 3.05 eV. Of that relaxation, 0.25 eV is the correction for the cell's size, mostly for the ions' polarisation beyond it. The motion and its forces are only those within the cell. By the forces that set off that motion, the phonons' mean energy is 85 meV, and so the Huang–Rhys factor is 7.4. That makes the band 0.54 eV wide at half its height in the cold, and 0.56 eV at 300 K. The two states' parabolas cross 3.7 eV up, which is the classical barrier to capture without light. Any error in HSE06's gap passes into these energies. Stiff modes rule the phonons' mean energy, so the Huang–Rhys factor is a lower bound. This isn't the light of a transition within Ti's own d or f shells, which wasn't calculated. The hole is taken from its band's edge, though by this method it first traps itself in this crystal, by perhaps 0.29 eV, which would lower the zero-phonon line by as much. In our tests of an earlier version of this method in GaN, emission peaks were 0.15 to 0.9 eV too low, or 4 to 26% of its gap.", "Where Ti has a partly filled d or f shell, its levels are less sure, since r²SCAN misplaces such a shell. That near the conduction-band bottom, and at so high a charge, (−3/−4) may not lie in the gap at all, given the error of the correction for the cell's size.", "N₂ is taken as no richer than at 1000 K and 1 bar, and all else is at 0 K. With the Fermi level less than 1.19 eV above the valence-band top its energy is below zero, so it would form until it had pushed the Fermi level back.", "At a charge of +4, where it isn't stable, the last carriers may be the band's own, which only so small a cell holds near the defect. The size correction reaches 4.6 eV in the first supercell, so the energy at a charge of +4, +3, −4 and −5 is less sure. The level (+3/+2) lies inside r²SCAN's own valence band, and would leave the gap if it moved with that edge to HSE06's. By this method, the last electron at a charge of −4 is bound hardly more deeply, if at all, than one that traps itself in the perfect crystal, which gains 0.35 eV with its self-interaction avoided. So it may belong or pass to the host, and that charge may not be stable. Its structure at a charge of −3 and −4 isn't described here, and may differ by bonds that are broken or made. HSE06 often makes so wide a gap too narrow, by a few tenths of an eV or, in the widest, by over 2 eV, so levels may lie further from one edge or both than is given, and one just inside the true gap may be missed. The edges' error also passes into the formation energies of charged states, and of those with a shallow or localised carrier.", "The search was cut short on the side of more negative charges, so one that isn't counted may be stable near the conduction band.", "The chemical potentials rest on energies at 0 K in r²SCAN, by our DFT code, of the elements, the host and any competing phases, each relaxed within its symmetry and searched for lower magnetic states in small cells. Those phases were picked from lists of known and predicted crystals by earlier calculations and learned potentials' estimates, so one may have been missed. Unmeasured cells that seem to be only the host with a little of the guest weren't counted.", "At a charge of −2, −3 and −4 it has in effect taken one Si's site in the first supercell, so the atom without a site is the host's."], "on HSE06": ["Our DFT code then relaxed the perfect cell and 18 of the defect's structures in HSE06, on the same lattice. The perfect cell's atoms moved by up to 0.01 Å, which gained 0.01 eV, and the defect's structures were given the same moves beforehand. The valence-band top and the gap of 6.13 eV are HSE06's by our DFT code for the crystal's own cell, whose atoms were relaxed likewise, but on a k-mesh and with its symmetry kept. That hardly changed the gap.", "At each structure's end our DFT code searched for a lower electronic state, with the net spin free. The atoms were held in that search, so it can miss a state that is lower only once they have moved. For the states that count it found none more than 0.03 eV lower.", "Last, this hybrid relaxed the defect straight from each supplied structure. At −1, −2, −3, −4 and −5 that gave the state that counts, whose gain on relaxing is from there.", "With r²SCAN, VASP also relaxed the states that are stable or nearly so in a larger supercell, of 168 atoms whose images lie 13.4 Å apart, and corrected them likewise. That changed their energies by 0.00 eV at +3, +0.02 eV at +2, +0.01 eV at +1, +0.01 eV at 0, +0.02 eV at −1, +0.18 eV at −2, +0.27 eV at −3, +0.18 eV at −4 and +0.19 eV at −5. HSE06 wasn't run in that cell, and its energies at those charges are given the same changes. Any other charge takes the change of the nearest one that was repeated.", "As the Fermi level rises through the gap, the defect's charge goes from +3 to +2, then +1, then 0, then −1, then −2, then −3, then −5. (+3/+2) lies 0.48 eV above the valence-band top and 5.65 eV below the conduction-band bottom. (+2/+1) lies 3.70 eV above the valence-band top and 2.43 eV below the conduction-band bottom. (+1/0) lies 4.58 eV above the valence-band top and 1.55 eV below the conduction-band bottom. (0/−1) lies 4.70 eV above the valence-band top and 1.43 eV below the conduction-band bottom. (−1/−2) lies 4.78 eV above the valence-band top and 1.36 eV below the conduction-band bottom. (−2/−3) lies 4.82 eV above the valence-band top and 1.31 eV below the conduction-band bottom. (−3/−5) lies 5.99 eV above the valence-band top and 0.15 eV below the conduction-band bottom. It takes more than one electron at once, but there the charge −4 lies 0.10 eV higher, so near that a negative U isn't shown.", "Counting from the valence-band top, the study from r²SCAN's energies, in the same gap, has (+3/+2) at 0.64 eV; (+2/+1) at 3.67 eV; (+1/0) at 4.58 eV; (0/−2) at 4.79 eV; (−2/−3) at 5.11 eV; (−3/−4) at 5.93 eV.", "At a charge of +3, with one unpaired electron and 90% of the atoms' spin on one Ti, it has 7 N at 2.21 to 2.55 Å. At a charge of +2, with two unpaired electrons and 83% of the atoms' spin on one Ti, it has 7 N at 2.37 to 2.60 Å and 3 Si at 2.88 Å. At a charge of +1, with three unpaired electrons and 73% of the atoms' spin on one Ti, it has 7 N at 2.40 to 2.66 Å and 3 Si at 2.84 Å. At a charge of 0, it has 8 N at 2.38 to 2.87 Å and 9 Si at 2.84 to 2.88 Å. At a charge of −1, with one unpaired electron and 73% of the atoms' spin on one Ti, it has 4 N at 1.93 to 2.13 Å, and one Si atom has moved 2.5 Å away from it.", "At a charge of −4 it can rearrange, but the best such structure that was found misses being stable by 0.10 eV where it comes nearest: it has 4 N at 2.05 to 2.17 Å and 1 Si at 2.27 Å, and one Si atom has moved 2.5 Å away from it.", "The defect's own relaxation in HSE06 gained 0.03 eV at +4, 0.03 eV at +3, 0.01 eV at +2, 0.01 eV at +1, 0.01 eV at 0, 0.02 eV at −1, 0.02 eV at −2, 0.02 eV at −3, 0.01 eV at −4 and 0.02 eV at −5.", "At a charge of +1 the defect can capture a hole from the valence-band top, which frees 3.70 eV. The atoms then move, by 1.0 amu^½ Å in mass-weighted distance, and give 0.62 eV to phonons, so the emission peaks at 3.08 eV. Of that relaxation, 0.26 eV is the correction for the cell's size, mostly for the ions' polarisation beyond it. The motion and its forces are only those within the cell. By the forces that set off that motion, the phonons' mean energy is 87 meV, and so the Huang–Rhys factor is 7.2. That makes the band 0.55 eV wide at half its height in the cold, and 0.57 eV at 300 K. The two states' parabolas cross 3.8 eV up, which is the classical barrier to capture without light. Any error in HSE06's gap passes into these energies. Stiff modes rule the phonons' mean energy, so the Huang–Rhys factor is a lower bound. This isn't the light of a transition within Ti's own d or f shells, which wasn't calculated. This hybrid's light, as it's calculated here, wasn't checked against measurement.", "Where Ti has a partly filled d or f shell, its levels are less sure, since its starting structures and spins come mostly from semilocal functionals, and a hybrid too can misplace such a shell. That near the conduction-band bottom, and at so high a charge, (−3/−5) may not lie in the gap at all, given the error of the correction for the cell's size. At a charge of −5 the correction for the cell's size is 4.8 eV. It takes the charge as a point, and hasn't been tested here at so high a charge, so what rests on that state is less sure than usual. The study stops at a charge of −5, though the defect may have room for more electrons. So a level may be missing where the Fermi level is high.", "The charges 0, −1 and −2 are stable by 0.06 eV at most, which is within this method's error, so they may not all be stable. In the study in r²SCAN, the last electron at a charge of −5 is bound hardly more deeply, if at all, than one that traps itself in the perfect crystal, which gains 0.35 eV with its self-interaction avoided. So it may belong or pass to the host, and that charge may not be stable. HSE06 often makes so wide a gap too narrow, by a few tenths of an eV or, in the widest, by over 2 eV, so levels may lie further from one edge or both than is given, and one just inside the true gap may be missed.", "At a charge of −1, −2, −3 and −5 it has in effect taken one Si's site in the first supercell, so the atom without a site is the host's."], "on DD-RSH-CAM": ["Our DFT code then relaxed the perfect cell and 18 of the defect's structures in DD-RSH-CAM, on the same lattice. The perfect cell's atoms moved by up to 0.02 Å, which gained 0.04 eV, and the defect's structures were given the same moves beforehand. The valence-band top and the gap of 7.26 eV are DD-RSH-CAM's by our DFT code for the crystal's own cell, whose atoms were relaxed likewise, but on a k-mesh and with its symmetry kept. That widened the gap by 0.02 eV. DD-RSH-CAM's share of exact exchange falls from 100% at short range to 25% at long range, which is the inverse of the crystal's electronic permittivity, and is half way between at 0.3 Å.", "At each structure's end our DFT code searched for a lower electronic state, with the net spin free. The atoms were held in that search, so it can miss a state that is lower only once they have moved. At a charge of −4 the state that counts is that search's, with opposed moments and no net spin, and lies 0.20 eV below the state with no net spin from which the search began, which is part of its gain on relaxing.", "Last, this hybrid relaxed the defect straight from each supplied structure. At −1, −2, −3, −4 and −5 that gave the state that counts, whose gain on relaxing is from there.", "With r²SCAN, VASP also relaxed the states that are stable or nearly so in a larger supercell, of 168 atoms whose images lie 13.4 Å apart, and corrected them likewise. That changed their energies by 0.00 eV at +3, +0.02 eV at +2, +0.01 eV at +1, +0.01 eV at 0, +0.02 eV at −1, +0.18 eV at −2, +0.27 eV at −3, +0.18 eV at −4 and +0.19 eV at −5. DD-RSH-CAM wasn't run in that cell, and its energies at those charges are given the same changes. Any other charge takes the change of the nearest one that was repeated.", "As the Fermi level rises through the gap, the defect's charge goes from +3 to +2, then +1, then −1, then −3, then −5. (+3/+2) lies 0.92 eV above the valence-band top and 6.34 eV below the conduction-band bottom. (+2/+1) lies 4.61 eV above the valence-band top and 2.65 eV below the conduction-band bottom. (+1/−1) lies 5.37 eV above the valence-band top and 1.89 eV below the conduction-band bottom. It takes more than one electron at once (negative U), and there the charge 0 lies 0.27 eV higher. (−1/−3) lies 5.47 eV above the valence-band top and 1.79 eV below the conduction-band bottom. It takes more than one electron at once (negative U), and there the charge −2 lies 0.13 eV higher. (−3/−5) lies 6.74 eV above the valence-band top and 0.52 eV below the conduction-band bottom. It takes more than one electron at once (negative U), and there the charge −4 lies 0.19 eV higher.", "Counting from the valence-band top, the study from r²SCAN's energies, in HSE06's gap of 6.1 eV, has (+3/+2) at 0.64 eV; (+2/+1) at 3.67 eV; (+1/0) at 4.58 eV; (0/−2) at 4.79 eV; (−2/−3) at 5.11 eV; (−3/−4) at 5.93 eV. That puts (+3/+2) 5.49 eV, (+2/+1) 2.46 eV, (+1/0) 1.55 eV, (0/−2) 1.34 eV, (−2/−3) 1.02 eV and (−3/−4) 0.20 eV below HSE06's conduction-band bottom.", "At a charge of +3, with one unpaired electron and 91% of the atoms' spin on one Ti, it has 7 N at 2.21 to 2.55 Å. At a charge of +2, with two unpaired electrons and 86% of the atoms' spin on one Ti, it has 7 N at 2.38 to 2.61 Å and 3 Si at 2.88 Å. At a charge of +1, with three unpaired electrons and 74% of the atoms' spin on one Ti, it has 7 N at 2.40 to 2.67 Å and 3 Si at 2.84 Å. At a charge of −1, with one unpaired electron and 79% of the atoms' spin on one Ti, it has 4 N at 1.95 to 2.13 Å, and one Si atom has moved 2.5 Å away from it. At a charge of −3, with one unpaired electron and 81% of the atoms' spin on one Ti, it has 4 N at 1.94 to 2.06 Å, and one Si atom has moved 2.8 Å away from it.", "At a charge of −4 it can rearrange, but the best such structure that was found misses being stable by 0.19 eV where it comes nearest: it has 4 N at 2.03 to 2.18 Å and 1 Si at 2.36 Å, and one Si atom has moved 2.5 Å away from it.", "The defect's own relaxation in DD-RSH-CAM gained 0.07 eV at +4, 0.03 eV at +3, 0.01 eV at +2, 0.01 eV at +1, 0.01 eV at 0, 0.07 eV at −1, 0.03 eV at −2, 0.05 eV at −3, 0.23 eV at −4 and 0.09 eV at −5.", "At a charge of +1 the defect can capture a hole from the valence-band top, which frees 4.61 eV. The atoms then move, by 1.0 amu^½ Å in mass-weighted distance, and give 0.64 eV to phonons, so the emission peaks at 3.97 eV. Of that relaxation, 0.26 eV is the correction for the cell's size, mostly for the ions' polarisation beyond it. The motion and its forces are only those within the cell. By the forces that set off that motion, the phonons' mean energy is 89 meV, and so the Huang–Rhys factor is 7.2. That makes the band 0.56 eV wide at half its height in the cold, and 0.58 eV at 300 K. The two states' parabolas cross 6.2 eV up, which is the classical barrier to capture without light. Any error in DD-RSH-CAM's gap passes into these energies. Stiff modes rule the phonons' mean energy, so the Huang–Rhys factor is a lower bound. This isn't the light of a transition within Ti's own d or f shells, which wasn't calculated. This hybrid's light, as it's calculated here, wasn't checked against measurement.", "Where Ti has a partly filled d or f shell, its levels are less sure, since its starting structures and spins come mostly from semilocal functionals, and a hybrid too can misplace such a shell. At a charge of −5 the correction for the cell's size is 4.7 eV. It takes the charge as a point, and hasn't been tested here at so high a charge, so what rests on that state is less sure than usual. The study stops at a charge of −5, though the defect may have room for more electrons. So a level may be missing where the Fermi level is high.", "In the study in r²SCAN, the last electron at a charge of −5 is bound hardly more deeply, if at all, than one that traps itself in the perfect crystal, which gains 0.35 eV with its self-interaction avoided. So it may belong or pass to the host, and that charge may not be stable.", "At a charge of −1, −3 and −5 it has in effect taken one Si's site in the first supercell, so the atom without a site is the host's."]}, "run_times": ["HSE06 single point, with a search for lower states, in our DFT code, 2 runs (84 to 85 atoms): 182 to 968 s each on 8 vCPUs (AMD EPYC, Intel Xeon).", "HSE06 relaxation, with a search for lower states, in our DFT code, 12 runs (84 to 85 atoms): 106 to 1,596 s each on 8 vCPUs (AMD EPYC, Intel Xeon).", "HSE06 band edges of the host in our DFT code (28 atoms): 16 s on 16 vCPUs (AMD EPYC).", "HSE06 relaxation of the host's own cell in our DFT code (28 atoms): 45 s on 8 vCPUs (AMD EPYC).", "HSE06 band edges of the host in our DFT code (28 atoms): 135 s on 8 vCPUs (Intel Xeon).", "DD-RSH-CAM single point, with a search for lower states, in our DFT code, 2 runs (84 to 85 atoms): 237 to 480 s each on 8 vCPUs (AMD EPYC).", "DD-RSH-CAM relaxation, with a search for lower states, in our DFT code, 12 runs (84 to 85 atoms): 117 to 4,537 s each on 8 vCPUs (AMD EPYC, Intel Xeon).", "DD-RSH-CAM band edges of the host in our DFT code (28 atoms): 34 s on 16 vCPUs (AMD EPYC).", "DD-RSH-CAM relaxation of the host's own cell in our DFT code (28 atoms): 90 s on 8 vCPUs (AMD EPYC).", "DD-RSH-CAM band edges of the host in our DFT code (28 atoms): 92 s on 8 vCPUs (AMD EPYC).", "HSE06 relaxation, with a search for lower states, in our DFT code, 7 runs (85 atoms): 16 to 25 s each on one H100.", "DD-RSH-CAM relaxation, with a search for lower states, in our DFT code, 7 runs (85 atoms): 27 to 44 s each on one H100.", "HSE06 single point of a reference in our DFT code (2 atoms): 49 s on 8 vCPUs (Intel Xeon).", "r²SCAN single point, with a search for lower states, in our DFT code, 8 runs (84 to 85 atoms): 33 to 176 s each on 8 vCPUs (AMD EPYC, AMD EPYC 9755, Intel Xeon).", "r²SCAN single point of a reference in our DFT code (2 atoms): 10 s on 8 vCPUs (AMD EPYC).", "G₀W₀ of the host in our DFT code (28 atoms): 11 s on 16 vCPUs (AMD EPYC).", "G₀W₀ of a doped supercell in our DFT code, 3 runs (85 atoms): 51 to 236 s each on 16 vCPUs (AMD EPYC, AMD EPYC 9755)."]}